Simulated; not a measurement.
{"formula": "Bi2MgCoO6", "space_group": "P2_1/c", "property": "magnetic ground state among collinear orders", "method": {"name": "r²SCAN+U (U = 2.3 eV on Co)", "program": "dft", "known_error": "On oxides and halides with a U in our tests, it told rightly whether a magnet has a net moment or is an antiferromagnet in 158 of 184, missed measured ordered moments by 0.3 μB on average, and gave an order to 10 of 11 that really have none. Its competing phases and elements may have used one too. Put on one zero, their energies agreed within 0.13 meV per atom in nine of ten, but about one magnetic run in fifty ended in another state."}, "notes": ["The moments are spins alone, and a site's is that within a sphere whose radius is about 0.4 of its atom's shortest bond.", "A label such as O1 counts that element's sites, in the structure's order.", "The values with spin–orbit coupling rest on a further run, with no atom moved and the spins started along c. All the others leave it out.", "Moments that are too large can reverse the polarisation's sign, as they do in iron."], "caution": "Some of these results are doubtful; see the notes after them.", "structure": {"cell": {"a": 5.305, "b": 5.614, "c": 9.285, "beta": 124.82}, "sites": [["Bi", "4e", 0.2335, 0.0582, 0.7433], ["Mg", "2a", 0, 0, 0], ["Co", "2d", 0.5, 0, 0.5], ["O", "4e", 0.1609, 0.184, 0.4607], ["O", "4e", 0.2612, 0.7142, 0.4477], ["O", "4e", 0.3573, 0.0348, 0.2604]], "relaxed_in": "r²SCAN+U (U = 2.3 eV on Co)", "starting_structure": "a calculated one from the Alexandria database"}, "values": {"magnetic_order": "ferromagnetic", "kind_of_order_is_decided_in_this_method": true, "net_moment_μB_per_formula_unit": 0.84, "magnetisation_T": 0.086, "site_moments_μB": {"Bi": 0.03, "Co": 0.14, "O1": 0.08, "O2": 0.12, "O3": 0.08}, "spin_polarisation_at_fermi_level_percent": -37, "with_spin_orbit": {"net_spin_moment_μB_per_formula_unit": 0.85}, "without_it_on_the_same_k_points": {"net_spin_moment_μB_per_formula_unit": 0.86}, "list_of_orders": [{"order": "parallel spins", "energy_meV_per_magnetic_atom": 0}, {"order": "no moments", "energy_meV_per_magnetic_atom": 15.6}]}, "ground_state": {"method": "r²SCAN+U", "program": "dft", "energy_above_hull_meV_per_atom": 76}, "notes_on_the_results": {"notes": ["By their coarse meshes of k-points, the list's energies can be several meV off.", "The polarisation is averaged over about 0.1 eV, and is negative since it favours the minority spin.", "This is the lowest state found from seven collinear starts. The list's distances and energies, per Co, are from rougher runs with fewer k-points, on the structure relaxed from parallel spins. With the two compared states relaxed and with the full k-points, the best other state lies 9.8 meV per Co higher.", "A run that starts from free atoms' orbitals, with high parallel spins, ends instead in another metallic state with moments of 2.6 μB. That lies 85 meV per atom above the lowest state that a search of the orbitals finds, with both on a starting guess that a learned potential had relaxed and DFT hadn't.", "It isn't a half-metal: the majority spin has a gap of 1.94 eV, but the Fermi level lies 0.14 eV below it.", "The crystal comes out as a metal with its U, which suits insulators: a U favours moments, and an order of charges or orbitals that would open a gap can be missed."]}}